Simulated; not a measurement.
{"formula": "Ba2YNbO6", "space_group": "I4/m", "property": "Seebeck coefficient against doping and temperature", "of": {"carriers": "holes"}, "method": {"name": "Boltzmann equation at a constant relaxation time, on r²SCAN's bands with spin–orbit coupling", "program": "The DFT code and BoltzTraP2 26.3.1", "known_error": "In our only tests with gaps over 1 eV in r²SCAN, on three oxides and TiCoSb, whose gaps reach 2.2 eV, it fell short of all 14 measured coefficients, typically by a third."}, "notes": ["BoltzTraP2 interpolated the bands from 490 k-points that symmetry leaves distinct, and misses further points near the edges by about 1 meV.", "Each mass is that of one parabolic band with as many holes and the same conductivity or Seebeck coefficient.", "The values without an axis are for grains of all orientations side by side.", "While one sign of carrier conducts, the coefficient depends on how the relaxation time changes with energy, and not on its length. The second set of values has scattering in proportion to the density of states, which in doped crystals missed measurements by more, nearly always falling short, and sometimes had the wrong sign.", "Doping only moves the Fermi level in the static crystal's bands, which is crude at 10²¹ per cm³. Phonon drag and polarons are left out, and whether the crystal can be so doped or so heated isn't calculated.", "The remaining notes are on the crystal's structure and ground state.", "In a wide-gap oxide of Ti, V, Nb, Ta, Mo or W, the gap in r²SCAN is typically 0 to 15% below the measured edge of absorption, by our tests."], "caution": "Some of these results are doubtful; see the notes after them.", "values": {"net_doping_per_cm3": [1e+18, 1e+19, 1e+20, 1e+21], "seebeck_coefficient_microvolt_per_K": {"300 K": [775, 576, 378, 182], "600 K": [835, 637, 439, 241], "900 K": [870, 671, 473, 275]}, "seebeck_coefficient_with_scattering_by_density_of_states_microvolt_per_K": {"300 K": [753, 555, 358, 166], "600 K": [818, 620, 421, 224], "900 K": [850, 652, 453, 255]}, "seebeck_coefficient_by_axis_microvolt_per_K": {"a": {"300 K": [780, 581, 383, 189], "600 K": [842, 643, 445, 247], "900 K": [875, 676, 478, 280]}, "c": {"300 K": [767, 569, 370, 173], "600 K": [825, 627, 428, 230], "900 K": [860, 662, 464, 266]}}, "conductivity_over_relaxation_time_1e18_per_ohm_m_s": {"300 K": [0.011, 0.11, 1.1, 11], "600 K": [0.01, 0.1, 0.99, 9.8], "900 K": [0.009, 0.09, 0.9, 8.8]}, "conductivity_over_relaxation_time_by_axis_1e18_per_ohm_m_s": {"a": {"300 K": [0.0094, 0.094, 0.94, 9.5], "600 K": [0.0092, 0.092, 0.92, 9.2], "900 K": [0.0086, 0.086, 0.86, 8.5]}, "c": {"300 K": [0.013, 0.13, 1.3, 13], "600 K": [0.011, 0.11, 1.1, 11], "900 K": [0.0098, 0.098, 0.98, 9.5]}}, "fermi_level_below_the_valence_band_top_eV": {"300 K": [-0.17, -0.11, -0.05, 0.02], "600 K": [-0.39, -0.27, -0.15, -0.02], "900 K": [-0.63, -0.45, -0.27, -0.08]}, "conductivity_mass_in_electron_masses": {"300 K": [2.6, 2.6, 2.6, 2.7], "600 K": [2.8, 2.8, 2.8, 2.9], "900 K": [3.1, 3.1, 3.1, 3.2]}, "seebeck_mass_in_electron_masses": {"300 K": [8.8, 8.8, 8.8, 8.2], "600 K": [7.1, 7.1, 7.0, 6.8], "900 K": [6.1, 6.1, 6.1, 6.0]}, "highest_power_factor_over_relaxation_time_1e10_W_per_m_K2_s": {"300 K": 35, "600 K": 57, "900 K": 67}, "doping_at_that_power_factor_per_cm3": {"300 K": 1e+21, "600 K": 1e+21, "900 K": 1e+21}, "seebeck_coefficient_at_that_power_factor_microvolt_per_K": {"300 K": 182, "600 K": 241, "900 K": 275}, "gap_of_these_bands_eV": 3.6}, "structure": {"cell": {"a": 5.964, "c": 8.486}, "sites": [["Ba", "4d", 0, 0.5, 0.25], ["Y", "2a", 0, 0, 0], ["Nb", "2b", 0, 0, 0.5], ["O", "4e", 0, 0, 0.2643], ["O", "8h", 0.2375, 0.2917, 0]], "relaxed_in": "r²SCAN", "starting_structure": "a guess, made by putting other elements into another crystal's structure, and relaxing or resizing it with learned potentials"}, "ground_state": {"method": "r²SCAN", "program": "dft", "energy_above_hull_meV_per_atom": 0, "magnetic_order": "none"}, "notes_on_the_results": {"notes": ["The bands have a gap of 3.60 eV, against a gap of 3.60 eV without spin–orbit coupling.", "Within 0.3 eV of their top, the valence bands have maxima at the zone-boundary point k = (0, 0, 1) (one valley), at Γ (one valley, shared by 2 bands, 0.01 eV lower), at a point near k = (0, 0, 0.19) (one valley, 0.10 eV lower), at Γ (one valley, 0.17 eV lower) and further off at other points. Here k is in the reciprocal axes of the conventional cell. Valleys with a barrier of under 15 meV between them count as one.", "The highest power factor is sought among the dopings of 10¹⁷ to 10²¹ per cm³ that give the coefficient the carriers' own sign, and leave the Fermi level within 0.5 eV of the gap. At 300, 600 and 900 K it is still rising at one of those limits."]}, "run_times": {"this_property": ["r²SCAN+SOC single point with band energies, 3 runs (10 atoms, 4×4×4 k-mesh): from 8 s (bands at 39 k-points) to 43 s (bands at 259 k-points) on 16 vCPUs, summing to 70 s.", "BoltzTraP2, band interpolation and Boltzmann transport (10 atoms, 12 bands, 490 irreducible k-points): 8 s on 4 vCPUs (Intel Xeon).", "BoltzTraP2, band interpolation and search for valleys (10 atoms, 12 bands, 490 irreducible k-points): 4 s on 4 vCPUs (Intel Xeon).", "Together these used 19 vCPU-minutes."]}}